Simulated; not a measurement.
{"material": "amorphous AlN", "defect": "Se in place of Al", "method": "These results are calculated by density functional theory, in the hybrid HSE06 unless a key names another functional. The film is modelled by 6 periodic cells, with no surface, which were chosen from 12 for a low energy and a wide gap. First the learned potential PET-MAD-S 1.6 quenched them from the melt at about 100 K/ps, with springs to keep hot anions from pairing. r²SCAN then aged each by keeping whichever of over 100 local disturbances lowered it, and r²SCAN+rVV10 relaxed it to zero stress. Plain r²SCAN then relaxed its atoms once more. Each site is a random Al atom of a cell. The film only relaxes about the defect, and isn't melted or annealed with it, so an impurity that was there during growth may be bonded otherwise. Our plane-wave PAW DFT code relaxed each charge at fixed volume and spin, first in r²SCAN (500 eV) from distorted starts and from the neighbouring charges' structures, and then in HSE06 (450 eV) from the best of those, and at some sites also from the bond that two holes make in the cell with nothing added, at the k-point (¼, ¼, ¼), with Γ too for the band edges. Spin–orbit coupling and zero-point motion are left out. Charged cells have Kumagai and Oba's correction, and vertical levels that of Gake et al., both in our own code, with the film's dielectric constants from perturbation theory in r²SCAN, at Γ in one to three of its cells. A carrier that is trapped away from the defect gets a point charge of its own, even in a neutral cell. Where such a neutral has one pair and no spin, the defect's point charge is shifted by the dipole of the ions' moves. With a distant carrier the correction is rough, and can be off by more than the error stated below.", "known_error": "In our tests, mostly on vacancies, H and main-group guests in oxides and nitrides, a site's thermodynamic level in HSE06 moved by 0.05 eV in VASP at the same structures (root mean square), by 0.2 in a cell four times as large, and by 0.2 with 60% more starts, which moved a mean of six sites by 0.1. Most hardly moved, and a few by 1 eV or more. Those starts moved HSE06's vertical levels by 0.4 eV, and formation energies in both HSE06 and r²SCAN by 0.2, apart from two sites in Si₃N₄. Where we compared them, HSE06's gaps of such cells lay from about 1.5 eV under measured ones (SiO₂ and AlN) to about 1 over (Nb₂O₅), so whether a level near an edge is in a real film's gap isn't settled.", "check_against_measurements": "We found no measured level of an identified defect in an amorphous nitride. In HSE06, eleven vertical levels in amorphous oxides were 0.9 eV from measured absorption, photoemission and detrapping energies (root mean square), which misses our bar of 0.6, though an absorption also has the attraction that these leave out. The error in a change was 1.2 eV, against 2.1 for predicting none. HSE06's thermodynamic levels in two silicate glasses failed against redox potentials in melts: under 80% of pairs were in order, and changes were worse than predicting none. A melt compensates each charge and these cells don't, and the errors follow the defect's charge, by about 1 eV for each unit.", "definitions": "A level is the Fermi level at which two relaxed charges are equal in energy, whatever barrier lies between them. A vertical level keeps the atoms of its first charge, and has no attraction between electron and hole. Each method's edges are its own highest filled and lowest empty levels of the same cell with nothing added. They can be tail states, and they and the film's own traps can lie on the miscoordinated atoms that a fast quench leaves. U is the level at which a charge gains an electron less that at which it loses one. It is given only at sites where every carrier is on or beside the defect, and the spin on the Se changes in both steps with no bond between anions made or broken, so its mean needn't be the difference of the mean levels. A carrier counts as spread if under about half of it lies in a sphere of 15 atoms' volume. So small a cell can't hold a shallow, hydrogen-like state. A state with no unpaired electron is spin-restricted. Some vertical levels' final states were also tried with two unpaired electrons, of parallel or opposed spins, and the lowest that is on or beside the defect counts. Each method has its own state of each charge, which is the lowest that it found before any correction, except that one with a spread carrier has to be 0.7 eV lower to count, and one with a carrier trapped elsewhere 0.5 eV. Charges that weren't tried can be lower, as the film itself can trap further carriers. A bond is any contact within 0.45 Å of the covalent radii's sum that no third atom bridges at over 80°. But two cations, or two anions, that have two N or O neighbours in common count as bonded only if they share a filled orbital near the gap. Formation energies have the Fermi level at the method's own valence edge, and exchange atoms with trigonal Se and fcc Al. They leave out what the glass itself gained, where undoing the defect shows a gain. If the Se held all the change, its formal valence would be the charge plus 3. An atom's spin or share is that in its Voronoi cell. Where a state lists contacts between the film's cations, two that have an N or O neighbour in common appear only if they share a filled orbital near the gap. A real bond can be missing from that list.", "charges_tried": ["+3", "+2", "+1", "0"], "site": "4 of 6", "place_angstrom": [5.61, 3.94, 4.78], "bonds_of_the_Al_that_was_there_in_r2scan": "N at 1.86, N at 1.89, N at 1.95, N at 2.11 Å", "the_host_cells_atoms_by_number_of_bonds_in_r2scan": {"Al": {"3": 1, "4": 46, "5": 7}, "N": {"3": 2, "4": 48, "5": 4}}, "structure_before_relaxing_made_from_the_r2scan_host": {"lattice_angstrom": [[10.64, 0.032, 0.076], [0.032, 10.43, -0.013], [0.077, -0.012, 10.576]], "positions_angstrom": {"Al1": [0.08, 3.07, 1.51], "Al2": [3.07, 3.38, 2.06], "Al3": [7.61, 7.32, 9.14], "Al4": [1.9, 0.42, 2.37], "Al5": [6.91, 9.7, 7.5], "Al6": [1.07, 4.01, 9.24], "Al7": [3.05, 5.89, 10.3], "Al8": [10.5, 1.34, 9.67], "Al9": [6.31, 9.8, 10.33], "Al10": [8.02, 2.43, 0.24], "Al11": [1.27, 5.25, 1.97], "Al12": [1.9, 6.52, 4.48], "Al13": [4.07, 3.33, 9.37], "Al14": [9.0, 4.56, 8.73], "Al15": [5.57, 10.04, 2.49], "Al16": [0.2, 6.33, 6.88], "Al17": [3.34, 9.03, 0.44], "Al18": [6.84, 1.03, 5.59], "Al19": [6.19, 1.98, 8.67], "Al20": [9.83, 1.32, 5.18], "Al21": [0.32, 9.42, 4.92], "Al22": [7.14, 7.57, 1.67], "Al23": [8.48, 9.58, 3.5], "Al24": [8.55, 4.41, 5.58], "Al25": [6.03, 8.56, 4.52], "Al26": [3.07, 5.5, 7.19], "Al27": [9.64, 6.77, 3.81], "Al28": [3.93, 2.73, 6.53], "Al29": [3.9, 0.07, 8.43], "Al30": [5.58, 2.26, 0.91], "Al31": [10.1, 0.77, 2.19], "Al32": [7.27, 4.97, 2.44], "Al33": [9.98, 9.31, 7.76], "Al34": [0.58, 8.18, 1.86], "Al35": [7.62, 2.28, 3.06], "Al36": [4.65, 7.67, 8.6], "Al37": [6.13, 4.9, 7.8], "Al38": [1.31, 8.48, 9.44], "Al39": [6.55, 5.11, 10.47], "Al40": [1.56, 1.09, 7.09], "Al41": [4.76, 6.52, 5.56], "Al42": [9.36, 9.02, 0.22], "Al43": [3.12, 8.49, 3.56], "Al44": [0.72, 3.85, 6.39], "Al45": [4.42, 5.67, 2.53], "Al46": [8.21, 7.48, 5.93], "Al47": [4.45, 10.44, 5.56], "Al48": [2.36, 1.4, 10.29], "Al49": [4.65, 2.03, 3.53], "Al50": [9.65, 6.08, 0.57], "Al51": [1.67, 2.32, 4.13], "Al52": [2.36, 8.47, 6.65], "Al53": [8.63, 2.49, 7.47], "N54": [3.01, 5.25, 1.38], "N55": [9.71, 9.47, 2.03], "N56": [10.6, 0.18, 6.51], "N57": [4.95, 9.48, 0.95], "N58": [7.79, 4.22, 7.28], "N59": [4.72, 4.62, 6.38], "N60": [1.64, 5.47, 5.97], "N61": [10.68, 4.83, 8.02], "N62": [0.83, 1.36, 0.94], "N63": [3.75, 7.24, 6.98], "N64": [3.74, 6.7, 3.94], "N65": [1.8, 8.37, 4.89], "N66": [5.96, 6.11, 1.59], "N67": [8.29, 8.37, 7.62], "N68": [3.0, 1.65, 3.05], "N69": [4.53, 3.91, 3.27], "N70": [0.29, 4.58, 0.42], "N71": [9.78, 2.97, 5.95], "N72": [6.18, 9.81, 5.86], "N73": [5.14, 1.95, 5.31], "N74": [9.07, 2.22, 1.83], "N75": [2.22, 9.07, 2.0], "N76": [7.67, 8.48, 10.61], "N77": [9.43, 6.05, 5.59], "N78": [1.22, 3.64, 2.88], "N79": [6.49, 6.97, 5.33], "N80": [6.93, 3.66, 1.12], "N81": [2.08, 2.57, 5.98], "N82": [2.85, 4.7, 8.9], "N83": [5.98, 6.44, 8.87], "N84": [4.34, 1.9, 8.16], "N85": [7.38, 3.95, 4.11], "N86": [0.79, 7.99, 7.64], "N87": [1.35, 2.11, 8.81], "N88": [9.18, 2.68, 9.31], "N89": [6.01, 1.41, 2.54], "N90": [8.37, 5.76, 9.91], "N91": [7.35, 1.2, 7.38], "N92": [10.2, 10.01, 9.45], "N93": [0.72, 6.65, 3.0], "N94": [8.64, 6.3, 2.25], "N95": [5.84, 3.79, 9.25], "N96": [2.64, 10.11, 9.72], "N97": [5.47, 9.42, 8.65], "N98": [0.48, 0.73, 3.77], "N99": [3.13, 7.59, 9.82], "N100": [10.71, 7.64, 0.24], "N101": [6.7, 1.21, 10.29], "N102": [3.04, 10.24, 6.79], "N103": [3.68, 2.52, 0.43], "N104": [9.35, 8.5, 4.69], "N105": [8.22, 0.94, 4.32], "N106": [6.93, 8.87, 2.96], "N107": [4.47, 9.58, 3.95], "Se108": [5.61, 3.94, 4.78]}}, "gap_in_hse06_ev": 3.6, "gap_in_r2scan_ev": 2.86, "levels": [{"charges": "+3/+2", "above_valence_edge_in_hse06_ev": 0.42, "below_conduction_edge_in_hse06_ev": 3.18, "above_valence_edge_in_r2scan_ev": -0.26, "notes_on_hse06": ["Here a carrier lies mainly on the film's atoms beyond the defect's first neighbours at charge +3 and +2, in a trap that the film has anyway or that the defect made."]}, {"charges": "+2/+1", "above_valence_edge_in_hse06_ev": 0.84, "below_conduction_edge_in_hse06_ev": 2.76, "above_valence_edge_in_r2scan_ev": 0.08, "notes_on_hse06": ["Here a carrier lies mainly on the film's atoms beyond the defect's first neighbours at charge +2, in a trap that the film has anyway or that the defect made."]}, {"charges": "+1/0", "above_valence_edge_in_hse06_ev": 0.71, "below_conduction_edge_in_hse06_ev": 2.9, "above_valence_edge_in_r2scan_ev": 0.11}, {"charges": "+2/0", "above_valence_edge_in_hse06_ev": 0.78, "below_conduction_edge_in_hse06_ev": 2.83, "above_valence_edge_in_r2scan_ev": 0.1, "notes_on_hse06": ["Here a carrier lies mainly on the film's atoms beyond the defect's first neighbours at charge +2, in a trap that the film has anyway or that the defect made."]}], "vertical_levels": [{"from_charge": "+1", "to_charge": "0", "above_valence_edge_in_hse06_ev": 2.23, "below_conduction_edge_in_hse06_ev": 1.38}, {"from_charge": "0", "to_charge": "+1", "above_valence_edge_in_hse06_ev": -0.32, "below_conduction_edge_in_hse06_ev": 3.92, "notes_on_hse06": ["Here it lies within the valence band."]}], "states_in_hse06": [{"charge": "+3", "unpaired_electrons": 0, "carriers": "some trapped elsewhere in the film", "lowest_of_the_charges_tried_at_fermi_levels": "below 0.42 eV", "formation_energy_in_r2scan_ev": 5.37, "correction_included_in_hse06_ev": 1.67, "bonds_of_the_added_Se": "N at 1.75, N at 1.79, N at 2.22 Å", "new_bonds_between_anions": ["N74–N80 at 1.52 Å"], "trapped_pairs": [{"what": "two holes, in a new bond", "mainly_on": [{"atom": "N74", "from_the_added_atom_angstrom": 4.6, "bonds": "N at 1.52, Al at 1.84, Al at 1.89, Al at 1.91 Å"}, {"atom": "N80", "from_the_added_atom_angstrom": 3.9, "bonds": "N at 1.52, Al at 1.82, Al at 1.86, Al at 1.95 Å"}]}], "other_minima": [{"uncorrected_energy_over_this_in_hse06_ev": 1.37, "unpaired_electrons": 0}, {"uncorrected_energy_over_this_in_hse06_ev": 1.5, "unpaired_electrons": 2}], "unpaired_electrons_tried_in_either_method": [0, 2], "starts": {"HSE06": 4, "r²SCAN": 12}, "largest_force_ev_per_angstrom": 0.018, "relaxed_positions_of_atoms_that_moved_over_0.15_angstrom": {"Al2": [2.85, 3.21, 1.85], "Al7": [3.09, 5.83, 10.44], "Al8": [10.23, 1.45, 9.5], "Al10": [7.45, 2.7, -0.22], "Al18": [6.79, 0.88, 5.53], "Al19": [6.08, 1.72, 8.53], "Al22": [7.3, 7.5, 1.66], "Al24": [8.82, 4.45, 5.63], "Al25": [5.9, 8.33, 4.45], "Al26": [3.02, 5.48, 7.39], "Al30": [5.07, 1.35, 0.86], "Al32": [7.7, 4.97, 2.3], "Al39": [6.53, 5.42, 10.33], "Al41": [4.58, 6.36, 5.68], "Al45": [4.57, 5.62, 2.59], "Al48": [2.13, 1.32, 10.22], "Al49": [4.75, 2.22, 3.68], "Al50": [9.78, 6.16, 0.51], "N54": [3.17, 5.09, 1.49], "N57": [4.88, 9.89, 0.94], "N59": [4.55, 4.62, 6.71], "N62": [0.85, 1.46, 1.06], "N66": [6.18, 5.92, 1.56], "N68": [3.09, 1.82, 3.1], "N69": [5.07, 4.11, 3.58], "N70": [0.41, 4.68, 0.45], "N72": [6.22, 9.55, 5.79], "N73": [5.08, 1.7, 5.39], "N74": [9.09, 2.48, 1.86], "N79": [6.42, 6.63, 5.25], "N80": [7.9, 3.33, 1.43], "N82": [2.88, 4.65, 9.07], "N85": [7.81, 4.1, 4.01], "N87": [1.19, 2.12, 8.79], "N88": [8.98, 2.75, 9.21], "N92": [9.97, 10.14, 9.42], "N94": [8.82, 6.43, 2.2], "N95": [6.04, 3.75, 9.49], "N99": [3.24, 7.55, 10.0], "N101": [6.56, 1.15, 10.21], "N103": [3.54, 2.33, 0.36], "Se108": [6.25, 4.47, 4.82]}}, {"charge": "+2", "unpaired_electrons": 1, "carriers": "some trapped elsewhere in the film", "lowest_of_the_charges_tried_at_fermi_levels": "above 0.42 eV and below 0.78 eV", "formation_energy_in_r2scan_ev": 5.11, "correction_included_in_hse06_ev": 0.89, "bonds_of_the_added_Se": "N at 1.82, N at 1.85, Al at 2.65 Å", "new_bonds_between_anions": ["N74–N80 at 1.52 Å"], "atoms_with_most_spin": [{"atom": "N79", "spin": 0.37, "from_the_added_atom_angstrom": 2.8, "bonds": "Al at 1.85, Al at 1.85, Al at 1.91 Å"}, {"atom": "Se108", "spin": 0.34}], "trapped_pairs": [{"what": "two holes, in a new bond", "mainly_on": [{"atom": "N74", "from_the_added_atom_angstrom": 4.5, "bonds": "N at 1.52, Al at 1.86, Al at 1.88, Al at 1.92 Å"}, {"atom": "N80", "from_the_added_atom_angstrom": 3.8, "bonds": "N at 1.52, Al at 1.81, Al at 1.87, Al at 1.96 Å"}]}], "other_minima": [{"uncorrected_energy_over_this_in_hse06_ev": 0.74, "unpaired_electrons": 1}, {"uncorrected_energy_over_this_in_hse06_ev": 1.2, "unpaired_electrons": 1}], "unpaired_electrons_tried_in_either_method": [1], "starts": {"HSE06": 5, "r²SCAN": 24}, "largest_force_ev_per_angstrom": 0.016, "relaxed_positions_of_atoms_that_moved_over_0.15_angstrom": {"Al8": [10.31, 1.43, 9.6], "Al10": [7.48, 2.68, -0.22], "Al19": [6.08, 1.78, 8.54], "Al22": [7.31, 7.49, 1.68], "Al25": [5.96, 8.42, 4.52], "Al30": [5.09, 1.33, 0.86], "Al32": [7.7, 4.95, 2.31], "Al39": [6.54, 5.41, 10.33], "Al41": [4.73, 6.36, 5.67], "Al48": [2.19, 1.38, 10.24], "Al50": [9.77, 6.13, 0.51], "N54": [3.15, 5.19, 1.43], "N57": [4.88, 9.87, 0.93], "N59": [4.56, 4.6, 6.71], "N66": [6.19, 5.9, 1.56], "N69": [4.79, 3.89, 3.27], "N73": [5.01, 1.69, 5.39], "N74": [9.11, 2.5, 1.89], "N80": [7.92, 3.32, 1.42], "N85": [7.69, 4.01, 3.96], "N88": [9.02, 2.72, 9.22], "N92": [10.08, 10.1, 9.43], "N94": [8.83, 6.41, 2.21], "N95": [6.05, 3.74, 9.48], "N101": [6.57, 1.14, 10.2], "N103": [3.58, 2.38, 0.41], "Se108": [5.98, 4.28, 4.6]}}, {"charge": "+1", "unpaired_electrons": 0, "carriers": "on or beside the defect", "formation_energy_in_r2scan_ev": 5.19, "correction_included_in_hse06_ev": 0.3, "bonds_of_the_added_Se": "N at 1.73, N at 1.82, N at 2.29, Al at 2.69 Å", "other_minima": [{"uncorrected_energy_over_this_in_hse06_ev": -0.08, "unpaired_electrons": 0, "carriers": "some trapped elsewhere in the film"}, {"uncorrected_energy_over_this_in_hse06_ev": 0.39, "unpaired_electrons": 2, "carriers": "some trapped elsewhere in the film"}, {"uncorrected_energy_over_this_in_hse06_ev": 1.44, "unpaired_electrons": 2, "carriers": "some trapped elsewhere in the film"}], "unpaired_electrons_tried_in_either_method": [0, 2], "starts": {"HSE06": 4, "r²SCAN": 24}, "largest_force_ev_per_angstrom": 0.015, "relaxed_positions_of_atoms_that_moved_over_0.15_angstrom": {"Al2": [2.75, 3.14, 1.81], "Al4": [2.09, 0.49, 2.51], "Al7": [3.1, 5.8, 10.44], "Al8": [10.33, 1.39, 9.34], "Al24": [8.8, 4.44, 5.61], "Al25": [5.94, 8.44, 4.43], "Al26": [3.01, 5.5, 7.36], "Al31": [10.26, 0.75, 2.17], "Al32": [7.4, 5.01, 2.23], "Al38": [1.42, 8.37, 9.46], "Al41": [4.57, 6.4, 5.65], "Al49": [4.78, 2.27, 3.68], "N54": [3.05, 5.06, 1.51], "N59": [4.52, 4.65, 6.63], "N62": [1.08, 1.46, 1.15], "N68": [3.11, 1.88, 3.15], "N69": [5.04, 4.17, 3.56], "N72": [6.23, 9.61, 5.82], "N73": [5.11, 1.74, 5.39], "N74": [9.11, 2.11, 1.73], "N79": [6.41, 6.72, 5.24], "N82": [2.8, 4.67, 9.04], "N85": [7.8, 4.08, 3.92], "N92": [10.05, 10.09, 9.45], "N99": [3.18, 7.51, 9.97], "Se108": [6.24, 4.48, 4.77]}}, {"charge": "0", "unpaired_electrons": 1, "carriers": "on or beside the defect", "lowest_of_the_charges_tried_at_fermi_levels": "above 0.78 eV", "formation_energy_in_r2scan_ev": 5.31, "bonds_of_the_added_Se": "N at 1.83, N at 1.89, Al at 2.69 Å", "atoms_with_most_spin": [{"atom": "N79", "spin": 0.44, "from_the_added_atom_angstrom": 2.9, "bonds": "Al at 1.86, Al at 1.86, Al at 1.92 Å"}, {"atom": "Se108", "spin": 0.3}], "other_minima": [{"uncorrected_energy_over_this_in_hse06_ev": 0.2, "unpaired_electrons": 1, "carriers": "some trapped elsewhere in the film"}], "unpaired_electrons_tried_in_either_method": [1], "starts": {"HSE06": 2, "r²SCAN": 16}, "largest_force_ev_per_angstrom": 0.018, "relaxed_positions_of_atoms_that_moved_over_0.15_angstrom": {"Al32": [7.42, 5.01, 2.23], "Al41": [4.7, 6.39, 5.63], "N59": [4.52, 4.64, 6.61], "N69": [4.74, 3.95, 3.25], "N73": [5.02, 1.71, 5.38], "N85": [7.71, 4.0, 3.85], "Se108": [5.99, 4.29, 4.54]}}]}